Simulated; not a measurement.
{"formula": "K4La3BiO8", "space_group": "R-3m", "property": "band gap", "method": {"name": "HSE06, without phonons or spin–orbit coupling, but for the values that name the coupling", "program": "dft", "known_error": "In our tests on 56 compounds of Tl, Pb or Bi, HSE06 without spin–orbit coupling missed the measured gap by 0.5 eV on average, and was usually too wide."}, "notes": ["Whether the gap is direct is left open, since the calculated cell is nearly 4 copies of a smaller one, whose bands it folds together.", "The change that spin–orbit coupling makes to the gap is from HSE06 made self-consistent with it.", "In our tests on 16 gaps under 4 eV, HSE06 with the coupling was 0.2 eV narrower than measured on average, and it can be 1 eV narrower in an ionic crystal."], "structure": {"cell": {"a": 7.361, "c": 18.676}, "sites": [["K", "3a", 0, 0, 0], ["K", "9e", 0.5, 0, 0], ["La", "9d", 0.5, 0, 0.5], ["Bi", "3b", 0, 0, 0.5], ["O", "6c", 0, 0, 0.2308], ["O", "18h", 0.1671, 0.8329, 0.1009]], "relaxed_in": "r²SCAN", "starting_structure": "a calculated one from the Alexandria database"}, "values": {"band_gap_eV": 4.3, "gap_type": null, "least_direct_gap_eV": null, "band_gap_with_spin_orbit_eV": 3.82}, "ground_state": {"method": "r²SCAN", "program": "dft", "energy_above_hull_meV_per_atom": 28, "band_gap_eV": 3.62, "band_gap_with_spin_orbit_eV": 3.18, "magnetic_order": "none"}, "run_times": {"this_property": ["HSE06 single point with band energies, 2 runs (16 atoms, 16 k-points): 26 s (bands at 4 k-points) and 27 s (bands at 3 k-points) on 16 vCPUs (Intel Xeon).", "HSE06+SOC single point with band energies (16 atoms, 16 k-points, bands at 3 k-points): 3.1 min on 16 vCPUs (Intel Xeon).", "Together these used 64 vCPU-minutes."]}}